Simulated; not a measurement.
{"formula": "MoS2", "space_group": "P6_3/mmc", "property": "point defect", "of": {"defect": "P on S's site"}, "method": {"name": "r²SCAN+rVV10 supercell at one k-point, searched from several starting structures in PBEsol, corrected for its size, and set against HSE06's band edges, with the energies of the states that are stable or nearly so from a larger supercell of 114 atoms", "program": "VASP 6.6.1, with our DFT code for the band edges and the permittivity, and pydefect 0.10.1 for the correction", "known_error": "Twenty-four acceptors' levels were 0.26 eV from measured ones on average, and mostly too deep; formation energies were 0.5 eV off for Schottky and Frenkel pairs, nearly all in halides, and a like calculation of neutral oxygen vacancies was 0.8 eV off; those tests had no larger supercell, with which 21 acceptors' error fell from 0.22 to 0.16 eV."}, "notes": ["Charges from +1 to −1 were calculated, in a supercell of 54 atoms whose images lie 9.5 Å apart. There, at one mean-value k-point, away from Γ, VASP relaxed eleven defect structures with PBEsol, and then, with r²SCAN+rVV10, the best at each charge that the defect held. A relaxation stops, often at its first step in the second functional, once it is predicted to gain under 4 meV more in the first or 8 meV in the second, and that gain is counted. One that runs out of steps may have up to 50 meV left. The size correction (after Kumagai and Oba) uses a static permittivity of 5.6 to 14.8 by axis.", "Only the nearest neighbours are listed, so longer bonds may be left out."], "caution": "Some of these results are doubtful; see the notes after them.", "structure": {"cell": {"a": 3.176, "c": 12.514}, "sites": [["Mo", "2b", 0, 0, 0.25], ["S", "4f", "1/3", "2/3", 0.1258]], "relaxed_in": "r²SCAN+rVV10", "starting_structure": "a calculated one from the Materials Project"}, "values": {"host_band_gap_eV": 1.44, "stable_charges": [0, -1], "transition_levels": [{"charges": "0/-1", "above_valence_band_eV": 0.09, "below_conduction_band_eV": 1.35, "kind": "shallow acceptor"}], "formation_energy_with_fermi_level_at_valence_band_top_eV": {"0": 1.31, "-1": 1.4}, "formation_energy_with_fermi_level_in_mid_gap_eV": 0.68, "growth_for_these_energies": {"favours_the_defect": "most", "chemical_potentials_from_elements_at_0_K_eV": {"P": -0.29, "S": -0.9}, "in_equilibrium_with": ["solid MoP₂ from the Materials Project"]}}, "ground_state": {"method": "r²SCAN+rVV10", "program": "our DFT code", "energy_above_hull_meV_per_atom": 5, "magnetic_order": "none"}, "notes_on_the_results": {"notes": ["The perfect crystal gains by a distortion that a defect or a carrier set off in another calculation, so it is probably unstable at 0 K, and these numbers are for the undistorted form.", "Aligned by the mean electrostatic potential, HSE06's valence-band top lies 0.28 eV below r²SCAN+rVV10's, and its conduction-band bottom 0.11 eV above r²SCAN+rVV10's, whose gap is 1.05 eV with the supercell's settings. Unless it is said below, a deep level stays put while those edges move, so its depth changes by that edge's shift.", "With r²SCAN+rVV10, VASP also relaxed the states that are stable or nearly so in a larger supercell, of 114 atoms whose images lie 13.8 Å apart, and corrected them likewise. That changed their energies by +0.06 eV at +1, +0.01 eV at 0 and −0.04 eV at −1. The results include those changes, while the structures and any other state's energy are the first cell's. Counting from the valence-band top, the first cell alone gave (0/−1) shallow, about 0.091 eV from the valence-band top by a hydrogen-like model.", "The level (0/−1) is shallow: no deeper state of its hole was found by a search that began in PBEsol, and a hydrogen-like model with a calculated band mass of 0.77 free-electron masses binds it by roughly 0.091 eV.", "At a charge of −1, it has 3 Mo at 2.45 Å, where S had 3 Mo at 2.40 Å.", "With the Fermi level at the valence-band top, the formation energy is 1.62 eV at a charge of +1. By these runs that charge is never stable, and in a larger cell the defect may not keep it.", "With the Fermi level less than 0.04 eV below the conduction-band bottom its energy is below zero, so it would form until it had pushed the Fermi level back.", "The remaining notes are on the crystal's structure and ground state.", "The crystal lies 5 meV per atom above another structure of this formula, a measured one (COD 1531960) in space group P6_3/mmc too but with its atoms arranged differently.", "At its size, the gap in r²SCAN+rVV10 is typically 20 to 40% too narrow, by our tests, and can be under half the real one."]}, "run_times": {"this_property": ["Our DFT code, r²SCAN single point, 2 runs (6 atoms): 3 s (98 k-points) and 3 s (432 k-points) on 4 vCPUs.", "Our DFT code, r²SCAN single point with band energies, 4 runs (6 atoms): from 3 s (98 k-points, bands at 6 k-points) to 6 s (243 k-points, bands at 4 k-points) on 4 vCPUs, summing to 18 s.", "Our DFT code, HSE06 single point with band energies (6 atoms, 243 k-points, bands at 3 k-points): 27 s on 16 vCPUs (AMD EPYC).", "Our DFT code, r²SCAN DFPT Γ-point phonons, permittivity and Born charges with their ground state (6 atoms, 243 k-points, 243-point k-mesh for the density and further k-points of its own for the field's response): 13 s on 16 vCPUs (AMD EPYC).", "pydefect, finite-size charge corrections, 13 runs: 2 s each on 4 vCPUs (Intel Xeon), summing to 26 s.", "Its runs, timed or not, include those on the perfect crystal, and any on an element, but not those behind its hull of competing phases."]}}